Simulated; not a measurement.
{"formula": "SrMoO4", "space_group": "I4_1/a", "property": "relaxed structure and ground state", "method": {"name": "PBE+U (U = 4.38 eV on Mo)", "program": "dft", "in_general": "The crystal is relaxed with density functional theory in a plane-wave PAW code, using PBE+U, with spin. That is PBE, a GGA functional, with Dudarev's U of 2.4 eV on V, 2.8 eV on Cr, 3.9 eV on Mn, 3.5 eV on Fe, 3.32 eV on Co, 6.2 eV on Ni, 4.38 eV on Mo and 6.2 eV on W. DFT starts from a learned potential's guess (PET-MAD or PET-OMat) where that lies near the starting structure, and from the starting structure too where the guess goes far. A few collinear magnetic orders are tried wherever a moment survives, and the relaxation keeps the starting symmetry unless such an order, or an order of the orbitals, lowers it. All this is at 0 K, for perfectly ordered crystals, without zero-point energy, spin–orbit coupling or long-range dispersion forces. Each U acts on the metal's d orbitals, made orthogonal to its neighbours' orbitals. The values are those that Wang et al. use (2021, Sci. Rep. 11, 15496), but we refitted V's, Cr's and Fe's to measured enthalpies, since theirs act on other orbitals and are too strong on these. With a U the d electrons can settle in several states, so the DFT code searches for the lowest within the cell. Where its orbitals have less symmetry than the crystal, the atoms are free to follow.", "caveats": ["The reference energies of O₂, F₂, Cl₂ and each metal with a U, and most values of U, were fitted to measured formation enthalpies, which may have included this crystal's."]}, "structure": {"origin_choice": 2, "cell": {"a": 5.468, "c": 12.171}, "sites": [["Sr", "4a", 0, 0.25, 0.125], ["Mo", "4b", 0, 0.25, 0.625], ["O", "16f", 0.1345, 0.0127, 0.7056]], "relaxed_in": "PBE+U (U = 4.38 eV on Mo)", "starting_structure": "a measured one from the Crystallography Open Database", "before_relaxation": {"space_group": "I4_1/a", "origin_choice": 2, "cell": {"a": 5.395, "c": 12.026}, "sites": [["Sr", "4a", 0, 0.25, 0.125], ["Mo", "4b", 0, 0.25, 0.625], ["O", "16f", 0.1354, 0.0127, 0.7067]]}}, "values": {"volume_Å3_per_atom": 15.17, "density_g_per_cm3": 4.52, "formation_energy_eV_per_atom": -2.649, "band_gap_eV": 3.75, "least_direct_gap_eV": 3.75, "magnetic_order": "none"}, "measured": ["Measured at an unlisted temperature: a = 5.395 Å and c = 12.026 Å (Bernuy-Lopez et al., Chemistry of Materials, 2007; COD 4001303). The relaxed volume is 4.0% larger. In the measured cell, the relaxed fractional coordinates put every atom within 0.02 Å of its measured place."], "notes_on_the_results": {"notes": ["Relaxed SrMoO₄: space group I4_1/a, 12 atoms in the primitive cell, 15.17 Å³ per atom, 4.52 g/cm³", "Neighbours: Sr has 8 O (4 at 2.62 and 4 at 2.65 Å) [SrO₈ triangular dodecahedron]. Mo has 4 O at 1.79 Å [MoO₄ tetrahedron]. O has 1 Mo at 1.79 Å and 2 Sr at 2.62 and 2.65 Å. The shortest Sr–Mo distance is 3.87 Å.", "Formation energy: −2.649 eV per atom, from fcc Sr (space group Fm-3m), Mo's fitted energy and O₂'s fitted energy.", "Magnetism: no moments survive from a start with parallel spins.", "Occupations of the d shells' natural orbitals, out of 1 for each spin, with U = 4.38 eV on Mo: Mo, 0.42, 0.40 × 4 in both spins.", "Band gap (PBE+U): 3.75 eV, direct, at Γ."]}, "run_times": {"this_calculation": ["PBE+U single point, 2 runs (12 atoms): 6 s (200 k-points) and 7 s (75 k-points, spin-polarised) on 4 vCPUs (Intel Xeon).", "PBE+U relaxation (12 atoms, 75 k-points, 6 steps): 14 s on 4 vCPUs (Intel Xeon).", "PBE+U single point with band energies, 2 runs (12 atoms, 200 k-points): 5 s (bands at 3 k-points) and 10 s (bands at 49 k-points) on 4 vCPUs (Intel Xeon).", "Together these used 2.8 vCPU-minutes."]}}